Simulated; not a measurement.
{"series": "Permittivity and gap: anatase TiO₂ with n times 1 C for Ti, in the lowest arrangement found, stress-free", "what_changes": "the share", "about": "These values are gathered from the members' own records, and the series may have further members that aren't given here. A pair of members is compared in the methods that have both. The methods disagree on it if two put it in opposite orders, each by more than any stated margin, and it's otherwise too close to tell if one is within that margin. Signs are counted likewise. A percentage is null where the mean size is within the margin. Agreement between methods doesn't show that they're right.", "quantities": [{"quantity": "1000 over the mean static permittivity", "methods_and_checks": [{"for": ["n = 0"], "about": "DFT in VASP at 0 K, in small ordered cells, from structures that the learned potential PET-MAD proposed. Each functional has its own relaxations. A ferroelectric cell's permittivity is that of one frozen domain. So a dopant or strain that makes it more polar can lower it here, and yet raise it at room temperature, by bringing the Curie point nearer. No such permittivity has a check against measurements. Of the checks against measurements that bear on such cells, r²SCAN+rVV10 passed 1 and missed 2, as the members' records say."}, {"for": ["n = 1 in 16 formula units, Ti₁₅CO₃₂", "n = 1 in 8 formula units, Ti₇CO₁₆"], "about": "DFT in VASP at 0 K, in small ordered cells, from structures that the learned potential PET-MAD proposed. Each functional has its own relaxations. A ferroelectric cell's permittivity is that of one frozen domain. So a dopant or strain that makes it more polar can lower it here, and yet raise it at room temperature, by bringing the Curie point nearer. No such permittivity has a check against measurements. Of the checks against measurements that bear on such cells, r²SCAN+rVV10 passed 1 and missed 3, as the members' records say. It missed the check of changes with doping and alloying. A doped cell is one arrangement in one shape of cell, either of which can decide the sign of a change."}], "members": [{"member": "n = 0", "r²SCAN+rVV10": 21.0, "PBEsol": 19.3, "LDA": 22.4}, {"member": "n = 1 in 16 formula units, Ti₁₅CO₃₂", "note": "By formal charges, its ions' shifts give a polarisation in µC/cm² of 16.6 in r²SCAN+rVV10, 16.5 in PBEsol and 16.8 in the LDA. Its own record lists a doubt.", "r²SCAN+rVV10": 24.7, "PBEsol": 22.7, "LDA": 26.4}, {"member": "n = 1 in 8 formula units, Ti₇CO₁₆", "note": "By formal charges, its ions' shifts give a polarisation in µC/cm² of 32 in r²SCAN+rVV10, 31.7 in PBEsol and 32.6 in the LDA. Its own record lists a doubt.", "r²SCAN+rVV10": 30.8, "PBEsol": 28.8, "LDA": 32.0}], "agreement": {"margin": 0.4, "all methods": {"on_each_member's_sign": {"agree": 3, "disagree": 0}, "on_each_pair's_order": {"agree": 3, "disagree": 0}}, "PBEsol against r²SCAN+rVV10": {"on_each_member's_sign": {"agree": 3, "disagree": 0}, "on_each_pair's_order": {"agree": 3, "disagree": 0}, "mean_difference": -1.9, "mean_absolute_difference_as_percent_of_the_mean_size": 7.5, "mean_absolute_difference_in_changes_between_members_as_percent_of_their_mean_size": 3.1}, "LDA against r²SCAN+rVV10": {"on_each_member's_sign": {"agree": 3, "disagree": 0}, "on_each_pair's_order": {"agree": 3, "disagree": 0}, "mean_difference": 1.43, "mean_absolute_difference_as_percent_of_the_mean_size": 5.6, "mean_absolute_difference_in_changes_between_members_as_percent_of_their_mean_size": 5.1}}}, {"quantity": "the permittivity between fields of ±1 MV/cm along the most polarisable axis", "methods_and_checks": [{"for": ["n = 0"], "about": "DFT in VASP at 0 K, in small ordered cells, from structures that the learned potential PET-MAD proposed. Each functional has its own relaxations. Of the checks against measurements that bear on such cells, r²SCAN+rVV10 passed none and missed 1, as the members' records say."}, {"for": ["n = 1 in 16 formula units, Ti₁₅CO₃₂", "n = 1 in 8 formula units, Ti₇CO₁₆"], "about": "DFT in VASP at 0 K, in small ordered cells, from structures that the learned potential PET-MAD proposed. Each functional has its own relaxations. Of the checks against measurements that bear on such cells, r²SCAN+rVV10 passed none and missed 1, as the members' records say. A doped cell is one arrangement in one shape of cell, either of which can decide the sign of a change."}], "members": [{"member": "n = 0", "r²SCAN+rVV10": 57.3, "PBEsol": 62.6, "LDA": 53.1}, {"member": "n = 1 in 16 formula units, Ti₁₅CO₃₂", "note": "Its own record lists a doubt.", "r²SCAN+rVV10": 50.3, "PBEsol": 55.7, "LDA": 45.4}, {"member": "n = 1 in 8 formula units, Ti₇CO₁₆", "note": "Its own record lists a doubt.", "r²SCAN+rVV10": 41.1, "PBEsol": 44.5, "LDA": 37.7}], "agreement": {"margin": 1.6, "all methods": {"on_each_member's_sign": {"agree": 3, "disagree": 0}, "on_each_pair's_order": {"agree": 3, "disagree": 0}}, "PBEsol against r²SCAN+rVV10": {"on_each_member's_sign": {"agree": 3, "disagree": 0}, "on_each_pair's_order": {"agree": 3, "disagree": 0}, "mean_difference": 4.7, "mean_absolute_difference_as_percent_of_the_mean_size": 9.5, "mean_absolute_difference_in_changes_between_members_as_percent_of_their_mean_size": 12.3}, "LDA against r²SCAN+rVV10": {"on_each_member's_sign": {"agree": 3, "disagree": 0}, "on_each_pair's_order": {"agree": 3, "disagree": 0}, "mean_difference": -4.17, "mean_absolute_difference_as_percent_of_the_mean_size": 8.4, "mean_absolute_difference_in_changes_between_members_as_percent_of_their_mean_size": 9.3}}}, {"quantity": "the gap, in eV", "methods_and_checks": [{"for": ["n = 0"], "about": "DFT in VASP at 0 K, in small ordered cells, from structures that the learned potential PET-MAD proposed. Each functional has its own relaxations, but for the hybrids and any G₀W₀, which are on the r²SCAN+rVV10 structures. Of the checks against measurements that bear on such cells, HSE06 passed 1 and missed none, as the members' records say."}, {"for": ["n = 1 in 16 formula units, Ti₁₅CO₃₂", "n = 1 in 8 formula units, Ti₇CO₁₆"], "about": "DFT in VASP at 0 K, in small ordered cells, from structures that the learned potential PET-MAD proposed. Each functional has its own relaxations, but for the hybrids and any G₀W₀, which are on the r²SCAN+rVV10 structures. Of the checks against measurements that bear on such cells, HSE06 passed 1 and missed none, as the members' records say. A doped cell is one arrangement in one shape of cell, either of which can decide the sign of a change."}], "members": [{"member": "n = 0", "r²SCAN+rVV10": 2.55, "PBEsol": 2.14, "LDA": 2.11, "HSE06": 3.69, "dielectric-dependent hybrid": 3.5, "G₀W₀": 3.91}, {"member": "n = 1 in 16 formula units, Ti₁₅CO₃₂", "note": "Its own record lists a doubt.", "r²SCAN+rVV10": 2.55, "PBEsol": 2.16, "LDA": 2.12, "HSE06": 3.68, "dielectric-dependent hybrid": 3.62}, {"member": "n = 1 in 8 formula units, Ti₇CO₁₆", "note": "Its own record lists a doubt.", "r²SCAN+rVV10": 2.5, "PBEsol": 2.1, "LDA": 2.08, "HSE06": 3.63, "dielectric-dependent hybrid": 3.69}], "agreement": {"margin": 0.02, "all methods": {"on_each_member's_sign": {"agree": 3, "disagree": 0}, "on_each_pair's_order": {"agree": 0, "disagree": 2, "too_close_to_tell": 1}}, "PBEsol against r²SCAN+rVV10": {"on_each_member's_sign": {"agree": 3, "disagree": 0}, "on_each_pair's_order": {"agree": 2, "disagree": 0, "too_close_to_tell": 1}, "mean_difference": -0.4, "mean_absolute_difference_as_percent_of_the_mean_size": 15.8, "mean_absolute_difference_in_changes_between_members_as_percent_of_their_mean_size": 40.0}, "LDA against r²SCAN+rVV10": {"on_each_member's_sign": {"agree": 3, "disagree": 0}, "on_each_pair's_order": {"agree": 2, "disagree": 0, "too_close_to_tell": 1}, "mean_difference": -0.43, "mean_absolute_difference_as_percent_of_the_mean_size": 17.0, "mean_absolute_difference_in_changes_between_members_as_percent_of_their_mean_size": 40.0}, "HSE06 against r²SCAN+rVV10": {"on_each_member's_sign": {"agree": 3, "disagree": 0}, "on_each_pair's_order": {"agree": 2, "disagree": 0, "too_close_to_tell": 1}, "mean_difference": 1.13, "mean_absolute_difference_as_percent_of_the_mean_size": 44.7, "mean_absolute_difference_in_changes_between_members_as_percent_of_their_mean_size": 20.0}, "dielectric-dependent hybrid against r²SCAN+rVV10": {"on_each_member's_sign": {"agree": 3, "disagree": 0}, "on_each_pair's_order": {"agree": 0, "disagree": 2, "too_close_to_tell": 1}, "mean_difference": 1.07, "mean_absolute_difference_as_percent_of_the_mean_size": 42.2, "mean_absolute_difference_in_changes_between_members_as_percent_of_their_mean_size": 480.0}}}]}